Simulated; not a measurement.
{"formula": "Ba3In3Al", "space_group": "C2/m", "property": "relaxed structure and formation energy", "method": {"name": "r²SCAN", "program": "dft", "known_error": "On alloys and other crystals with few anions or none in our tests, it missed measured formation enthalpies by 0.05 eV per atom and volumes by 1.5% on average. Its competing phases and elements may have used any of our builds. Put on one zero, their energies agreed within 0.13 meV per atom in nine of ten, but about one magnetic run in fifty ended in another state."}, "notes": ["A learned potential took the relaxation's first steps, and DFT finished it. No distortion of lower symmetry was looked for, except any that an order of spins or orbitals brings, so the crystal may be unstable against one.", "The hull is built from a list of measured and predicted phases of these elements, in the same method. Most of those were relaxed by a learned potential and then loosely by DFT, which in a few left the potential's cell as it was.", "The states at the Fermi level are averaged over about 0.1 eV.", "A label such as Ba1 counts that element's sites, in the structure's order.", "The formation energy is relative to bcc Ba, tetragonal In and fcc Al.", "Our list of phases has no other structure of this formula, so none was compared."], "values": {"formation_energy_eV_per_atom": -0.507, "energy_above_hull_meV_per_atom": 28, "cohesive_energy_eV_per_atom": 2.92, "band_gap_eV": 0.0, "states_at_fermi_level_per_eV_per_atom": 0.51, "unenhanced_sommerfeld_coefficient_mJ_per_K2_per_mol_of_atoms": 1.21, "density_g_per_cm3": 5.05, "volume_Å3_per_atom": 36.82, "magnetic_order": "none", "dimensions_of_bonding": 3, "is_polar": false, "nearest_neighbours_Å": {"In–Al": 2.84, "In–In": 3.13, "Ba–Al": 3.59, "Ba–In": 3.61}, "neighbours": {"Ba1": "4 Al (2 at 3.59, 1 at 3.97 and 1 at 4.26 Å), 7 In at 3.61 to 3.96 Å and 3 Ba (1 at 3.86 and 2 at 4.45 Å)", "Ba2": "7 In (4 at 3.65, 2 at 3.69 and 1 at 3.84 Å) and 8 Ba at 4.50 to 4.74 Å", "Ba3": "2 Al at 3.61 Å, 6 In (4 at 3.64, 1 at 3.65 and 1 at 3.90 Å) and 8 Ba at 4.45 to 4.74 Å", "In1": "3 Al (2 at 2.84 and 1 at 2.88 Å), 6 Ba at 3.61 to 3.96 Å and 2 In at 3.61 Å", "In2": "2 In at 3.13 and 3.14 Å (111° apart) and 7 Ba at 3.64 to 3.84 Å", "In3": "1 Al at 2.88 Å, 1 In at 3.14 Å (Al–In–In 113°) and 7 Ba at 3.64 to 3.90 Å", "Al": "4 In (2 at 2.84 and 2 at 2.88 Å) and 5 Ba (2 at 3.59, 2 at 3.61 and 1 at 3.97 Å)"}, "lowest_mixture_of_other_formulas": [{"formula": "BaIn", "space_group": "Cmcm", "share_of_atoms": 0.557, "formation_energy_eV_per_atom": -0.579, "structure_is_from": "the Materials Project"}, {"formula": "BaIn2", "space_group": "Imma", "share_of_atoms": 0.225, "formation_energy_eV_per_atom": -0.655, "structure_is_from": "the Materials Project"}, {"formula": "Ba21Al40", "space_group": "P31m", "share_of_atoms": 0.218, "formation_energy_eV_per_atom": -0.298, "structure_is_from": "the Materials Project"}], "energy_above_that_mixture_meV_per_atom": 28}, "structure": {"cell": {"a": 13.325, "b": 4.742, "c": 17.292, "beta": 109.36}, "sites": [["Ba", "4i", 0.0178, 0, 0.3936], ["Ba", "4i", 0.11, 0, 0.9203], ["Ba", "4i", 0.2437, 0, 0.2365], ["In", "4i", 0.3221, 0, 0.4598], ["In", "4i", 0.3988, 0, 0.9217], ["In", "4i", 0.4633, 0, 0.7628], ["Al", "4i", 0.2834, 0, 0.6141]], "relaxed_in": "r²SCAN", "before_relaxation": {"source": "a calculated one from the Alexandria database", "space_group": "C2/m", "cell": {"a": 13.371, "b": 4.726, "c": 17.433, "beta": 109.11}, "sites": [["Ba", "4i", 0.0156, 0, 0.3925], ["Ba", "4i", 0.1113, 0, 0.9204], ["Ba", "4i", 0.243, 0, 0.2369], ["In", "4i", 0.3226, 0, 0.4606], ["In", "4i", 0.3984, 0, 0.9217], ["In", "4i", 0.467, 0, 0.7631], ["Al", "4i", 0.2849, 0, 0.6152]]}}, "notes_on_the_results": {"notes": ["The relaxed crystal is itself among the listed phases, one from Alexandria.", "No moments survive from a start with parallel spins."]}, "run_times": {"relaxation_and_ground_state": ["The learned potential PET-MAD, first guess at the structure, which DFT may not use (14 atoms): 12 s on 4 vCPUs (AMD EPYC).", "r²SCAN single point (14 atoms, 25 k-points, spin-polarised): 30 s on 4 vCPUs (AMD EPYC).", "r²SCAN single point, 2 runs (14 atoms, 80 k-points, light settings): 7 s and 15 s (spin-polarised) on 16 vCPUs (AMD EPYC).", "r²SCAN relaxation, 2 runs (14 atoms): 15 s (108 k-points, 7 steps) and 23 s (225 k-points, 6 steps) on 16 vCPUs (AMD EPYC).", "r²SCAN single point with band energies (14 atoms, 108 k-points, bands at 144 k-points): 29 s on 16 vCPUs (AMD EPYC).", "Together these used 27 vCPU-minutes."]}}